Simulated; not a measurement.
{"formula": "Na2LiIrO4", "space_group": "P2/m", "property": "band gap", "method": {"name": "HSE06, without phonons or spin–orbit coupling", "program": "The DFT code (and the DFT code for the ground state's spin–orbit coupling)", "known_error": "In our one test on a magnet of a 4d or 5d metal HSE06's gap was about 2 eV wider than the measured one, and in 44 magnetic insulators of 3d metals it missed by 0.7 eV on average."}, "notes": ["Whether the gap is direct is judged in the zone of the magnetic cell, which is twice as large as the crystal's primitive cell and folds its bands.", "Spin–orbit coupling, which is left out, may change this gap.", "An atomic sphere holds only a third to three quarters of a 4d or 5d ion's spin.", "The remaining notes are on the crystal's structure and ground state.", "The magnetic orders were compared without spin–orbit coupling, which is strong on Ir, and can change which is lowest.", "r²SCAN can choose the wrong magnetic order, or give one to a crystal that really has none."], "caution": "The crystal's structure or ground state is in some doubt; see the notes after the results.", "structure": {"cell": {"a": 5.176, "b": 3.139, "c": 5.478, "beta": 108.05}, "sites": [["Na", "1a", 0, 0, 0], ["Na", "1e", 0.5, 0.5, 0], ["Li", "1f", 0, 0.5, 0.5], ["Ir", "1g", 0.5, 0, 0.5], ["O", "2m", 0.2659, 0, 0.7076], ["O", "2n", 0.2815, 0.5, 0.301]], "relaxed_in": "r²SCAN", "starting_structure": "a calculated one from the Alexandria database"}, "values": {"band_gap_eV": 2.14, "gap_type": "indirect", "least_direct_gap_eV": 2.42, "band_gap_with_spin_orbit_eV": null, "sizes_of_the_largest_moments_within_atomic_spheres_μB": {"Ir": 0.82, "O": 0.32}}, "ground_state": {"method": "r²SCAN", "program": "The DFT code, and the DFT code for spin–orbit coupling, in r²SCAN's locally collinear form", "energy_above_hull_meV_per_atom": 0, "band_gap_eV": 0.89, "band_gap_with_spin_orbit_eV": 0.69, "magnetic_order": "antiferromagnetic"}, "notes_on_the_results": {"notes": ["HSE06 with spin–orbit coupling isn't set up here for magnets. The change that the coupling makes in r²SCAN would leave a gap of 1.94 eV, but what it does to this partly filled shell there needn't hold in HSE06.", "The remaining notes are on the crystal's structure and ground state.", "By the formula's charges, its Ir has four 5d electrons, and in an octahedron spin–orbit coupling usually leaves such an ion with no moment (J = 0). So the real crystal may well have no moments on Ir, and no order of them. In our tests K₂OsBr₆ and Ba₂YIrO₆ kept their moments even with the coupling, though both are really non-magnetic (Warzanowski et al., doi:10.1103/PhysRevB.108.125120, 2023; and Hammerath et al., arXiv:1707.06027, 2017).", "The two runs' gaps are 0.70 eV with the coupling and 0.90 eV without it, and the gap that is given adds that change to the ground state's own. The spins' common axis was held where it started, and another may be lower in energy.", "With spin–orbit coupling, Ir's spin density can point many ways within each atom, and r²SCAN has no unique form for that. The run with it takes the locally collinear form, which follows the spin's direction at each point. The gap and Ir's spin can depend strongly on that choice, and on the code. The projected form, which is the DFT code's default and takes only the spin along one axis, tends to give narrower gaps, and the multicollinear form wider ones. None is known to be the most accurate."]}, "run_times": {"this_property": ["HSE06 single point with band energies (16 atoms, 48 k-points, bands at 6 k-points, spin-polarised): 27 s on 16 vCPUs (AMD EPYC)."]}}